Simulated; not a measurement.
{"formula": "ZnB2S4O16", "space_group": "P2_1/c", "property": "infrared spectrum", "method": {"name": "r²SCAN, from the harmonic vibrations at Γ and the Born charges", "program": "dft", "known_error": "In our tests of r²SCAN on 200 measured infrared and Raman lines of 41 crystals, half of the frequencies were within 1.6% and nine in ten within 7%, soft ones worst, but no intensity was compared with a measurement."}, "notes": ["By symmetry, the optical modes are 33Ag + 33Bg, seen in Raman spectra alone; and 35Au + 34Bu, seen in infrared spectra alone.", "Only a few kinds of bond are examined in naming a mode's motion, so it may also stretch others.", "The lines are at their harmonic, transverse frequencies. Stability away from Γ wasn't calculated. Intensities are areas, averaged over directions and for a mole of the formula as it's written. A relative one has the largest as 100, and is null where symmetry forbids the line. Brackets give the direction of the field that is absorbed. Only the main shares of the kinetic energy are given.", "The remaining notes are on the crystal's structure and ground state.", "The gap in r²SCAN is typically 20 to 30% too narrow, by our tests."], "caution": "Some of these results are doubtful; see the notes after them.", "values": {"infrared_active_lines": 69, "strongest_line_cm-1": 880, "its_intensity_km_per_mol": 2494, "total_intensity_km_per_mol": 17886, "highest_polar_longitudinal_frequency_cm-1": 1414, "lines": [{"frequency_cm-1": 50, "symmetry": "Bg", "relative_intensity": null, "raman_active": true, "kinetic_energy": "O 72%, S 25%"}, {"frequency_cm-1": 79, "symmetry": "Ag", "relative_intensity": null, "raman_active": true, "kinetic_energy": "O 82%, S 16%"}, {"frequency_cm-1": 79, "symmetry": "Au (∥ b)", "relative_intensity": 0, "raman_active": false, "kinetic_energy": "O 46%, Zn 36%, S 18%"}, {"frequency_cm-1": 83, "symmetry": "Bu (⊥ b)", "relative_intensity": 0, "raman_active": false, "kinetic_energy": "O 75%"}, {"frequency_cm-1": 85, "symmetry": "Bg", "relative_intensity": null, "raman_active": true, "kinetic_energy": "O 85%"}, {"frequency_cm-1": 92, "symmetry": "Au (∥ b)", "relative_intensity": 0, "raman_active": false, "kinetic_energy": "O 75%, S 15%"}, {"frequency_cm-1": 93, "symmetry": "Au (∥ b)", "relative_intensity": 0, "raman_active": false, "kinetic_energy": "O 75%"}, {"frequency_cm-1": 94, "symmetry": "Ag", "relative_intensity": null, "raman_active": true, "kinetic_energy": "O 83%, S 16%"}, {"frequency_cm-1": 98, "symmetry": "Ag", "relative_intensity": null, "raman_active": true, "kinetic_energy": "O 70%, S 26%"}, {"frequency_cm-1": 101, "symmetry": "Bu (⊥ b)", "relative_intensity": 1, "raman_active": false, "kinetic_energy": "O 53%, Zn 36%"}, {"frequency_cm-1": 107, "symmetry": "Au (∥ b)", "relative_intensity": 0, "raman_active": false, "kinetic_energy": "O 72%, Zn 18%"}, {"frequency_cm-1": 116, "symmetry": "Bu (⊥ b)", "relative_intensity": 1, "raman_active": false, "kinetic_energy": "Zn 66%, O 28%"}, {"frequency_cm-1": 121, "symmetry": "Bu (⊥ b)", "relative_intensity": 0, "raman_active": false, "kinetic_energy": "O 76%, Zn 21%"}, {"frequency_cm-1": 132, "symmetry": "Bg", "relative_intensity": null, "raman_active": true, "kinetic_energy": "O 89%"}, {"frequency_cm-1": 134, "symmetry": "Au (∥ b)", "relative_intensity": 0, "raman_active": false, "kinetic_energy": "O 51%, Zn 43%"}, {"frequency_cm-1": 139, "symmetry": "Ag", "relative_intensity": null, "raman_active": true, "kinetic_energy": "O 87%"}, {"frequency_cm-1": 139, "symmetry": "Bg", "relative_intensity": null, "raman_active": true, "kinetic_energy": "O 94%"}, {"frequency_cm-1": 146, "symmetry": "Au (∥ b)", "relative_intensity": 4, "raman_active": false, "kinetic_energy": "Zn 69%, O 26%"}, {"frequency_cm-1": 149, "symmetry": "Ag", "relative_intensity": null, "raman_active": true, "kinetic_energy": "O 86%"}, {"frequency_cm-1": 162, "symmetry": "Ag", "relative_intensity": null, "raman_active": true, "kinetic_energy": "O 89%"}, {"frequency_cm-1": 164, "symmetry": "Au (∥ b)", "relative_intensity": 0, "raman_active": false, "kinetic_energy": "O 69%, S 18%"}, {"frequency_cm-1": 167, "symmetry": "Bg", "relative_intensity": null, "raman_active": true, "kinetic_energy": "O 90%"}, {"frequency_cm-1": 168, "symmetry": "Bu (⊥ b)", "relative_intensity": 0, "raman_active": false, "kinetic_energy": "O 87%"}, {"frequency_cm-1": 171, "symmetry": "Ag", "relative_intensity": null, "raman_active": true, "kinetic_energy": "O 86%"}, {"frequency_cm-1": 176, "symmetry": "Bg", "relative_intensity": null, "raman_active": true, "kinetic_energy": "O 83%, S 16%"}, {"frequency_cm-1": 180, "symmetry": "Bu (⊥ b)", "relative_intensity": 3, "raman_active": false, "kinetic_energy": "O 48%, Zn 46%"}, {"frequency_cm-1": 184, "symmetry": "Au (∥ b)", "relative_intensity": 0, "raman_active": false, "kinetic_energy": "O 50%, Zn 31%, S 18%"}, {"frequency_cm-1": 190, "symmetry": "Bu (⊥ b)", "relative_intensity": 4, "raman_active": false, "kinetic_energy": "O 53%, Zn 34%"}, {"frequency_cm-1": 191, "symmetry": "Bg", "relative_intensity": null, "raman_active": true, "kinetic_energy": "O 79%, S 17%"}, {"frequency_cm-1": 202, "symmetry": "Au (∥ b)", "relative_intensity": 0, "raman_active": false, "kinetic_energy": "O 76%"}, {"frequency_cm-1": 205, "symmetry": "Bu (⊥ b)", "relative_intensity": 0, "raman_active": false, "kinetic_energy": "O 73%, S 21%"}, {"frequency_cm-1": 216, "symmetry": "Ag", "relative_intensity": null, "raman_active": true, "kinetic_energy": "O 71%, S 29%"}, {"frequency_cm-1": 218, "symmetry": "Au (∥ b)", "relative_intensity": 2, "raman_active": false, "kinetic_energy": "O 70%, Zn 17%"}, {"frequency_cm-1": 223, "symmetry": "Bg", "relative_intensity": null, "raman_active": true, "kinetic_energy": "O 80%, S 19%"}, {"frequency_cm-1": 229, "symmetry": "Bu (⊥ b)", "relative_intensity": 2, "raman_active": false, "kinetic_energy": "O 61%, Zn 22%"}, {"frequency_cm-1": 233, "symmetry": "Ag", "relative_intensity": null, "raman_active": true, "kinetic_energy": "O 85%"}, {"frequency_cm-1": 241, "symmetry": "Ag", "relative_intensity": null, "raman_active": true, "kinetic_energy": "O 76%, S 22%"}, {"frequency_cm-1": 245, "symmetry": "Bg", "relative_intensity": null, "raman_active": true, "kinetic_energy": "O 76%, S 23%"}, {"frequency_cm-1": 260, "symmetry": "Au (∥ b)", "relative_intensity": 0, "raman_active": false, "kinetic_energy": "O 72%, Zn 17%"}, {"frequency_cm-1": 262, "symmetry": "Bu (⊥ b)", "relative_intensity": 0, "raman_active": false, "kinetic_energy": "O 79%"}, {"frequency_cm-1": 273, "symmetry": "Bg", "relative_intensity": null, "raman_active": true, "kinetic_energy": "O 76%, S 22%"}, {"frequency_cm-1": 285, "symmetry": "Bu (⊥ b)", "relative_intensity": 0, "raman_active": false, "kinetic_energy": "O 86%"}, {"frequency_cm-1": 289, "symmetry": "Au (∥ b)", "relative_intensity": 0, "raman_active": false, "kinetic_energy": "O 89%"}, {"frequency_cm-1": 297, "symmetry": "Au (∥ b)", "relative_intensity": 0, "raman_active": false, "kinetic_energy": "O 82%"}, {"frequency_cm-1": 306, "symmetry": "Bu (⊥ b)", "relative_intensity": 2, "raman_active": false, "kinetic_energy": "O 78%, S 16%"}, {"frequency_cm-1": 344, "symmetry": "Ag", "relative_intensity": null, "raman_active": true, "kinetic_energy": "O 79%, S 17%"}, {"frequency_cm-1": 351, "symmetry": "Bg", "relative_intensity": null, "raman_active": true, "kinetic_energy": "O 73%, S 25%"}, {"frequency_cm-1": 356, "symmetry": "Ag", "relative_intensity": null, "raman_active": true, "kinetic_energy": "O 86%"}, {"frequency_cm-1": 359, "symmetry": "Au (∥ b)", "relative_intensity": 4, "raman_active": false, "kinetic_energy": "O 80%"}, {"frequency_cm-1": 394, "symmetry": "Bg", "relative_intensity": null, "raman_active": true, "kinetic_energy": "O 92%"}, {"frequency_cm-1": 398, "symmetry": "Bu (⊥ b)", "relative_intensity": 0, "raman_active": false, "kinetic_energy": "O 92%"}, {"frequency_cm-1": 404, "symmetry": "Bu (⊥ b)", "relative_intensity": 0, "raman_active": false, "kinetic_energy": "O 95%"}, {"frequency_cm-1": 406, "symmetry": "Bg", "relative_intensity": null, "raman_active": true, "kinetic_energy": "O 88%"}, {"frequency_cm-1": 427, "symmetry": "Ag", "relative_intensity": null, "raman_active": true, "kinetic_energy": "O 85%"}, {"frequency_cm-1": 442, "symmetry": "Au (∥ b)", "relative_intensity": 3, "raman_active": false, "kinetic_energy": "O 88%"}, {"frequency_cm-1": 446, "symmetry": "Bg", "relative_intensity": null, "raman_active": true, "kinetic_energy": "O 88%"}, {"frequency_cm-1": 454, "symmetry": "Au (∥ b)", "relative_intensity": 0, "raman_active": false, "kinetic_energy": "O 92%"}, {"frequency_cm-1": 454, "symmetry": "Ag", "relative_intensity": null, "raman_active": true, "kinetic_energy": "O 94%"}, {"frequency_cm-1": 455, "symmetry": "Bu (⊥ b)", "relative_intensity": 7, "raman_active": false, "kinetic_energy": "O 86%"}, {"frequency_cm-1": 472, "symmetry": "Bg", "relative_intensity": null, "raman_active": true, "kinetic_energy": "O 77%"}, {"frequency_cm-1": 479, "symmetry": "Au (∥ b)", "relative_intensity": 0, "raman_active": false, "kinetic_energy": "O 88%"}, {"frequency_cm-1": 484, "symmetry": "Ag", "relative_intensity": null, "raman_active": true, "kinetic_energy": "O 91%"}, {"frequency_cm-1": 501, "symmetry": "Bu (⊥ b)", "relative_intensity": 27, "raman_active": false, "kinetic_energy": "O 69%, S 18%"}, {"frequency_cm-1": 507, "symmetry": "Ag", "relative_intensity": null, "raman_active": true, "kinetic_energy": "O 64%, S 20%, B 16%"}, {"frequency_cm-1": 508, "symmetry": "Bu (⊥ b)", "relative_intensity": 7, "raman_active": false, "kinetic_energy": "O 89%"}, {"frequency_cm-1": 511, "symmetry": "Au (∥ b)", "relative_intensity": 11, "raman_active": false, "kinetic_energy": "O 80%"}, {"frequency_cm-1": 519, "symmetry": "Bg", "relative_intensity": null, "raman_active": true, "kinetic_energy": "O 79%"}, {"frequency_cm-1": 537, "symmetry": "Ag", "relative_intensity": null, "raman_active": true, "kinetic_energy": "O 75%, S 22%"}, {"frequency_cm-1": 539, "symmetry": "Bg", "relative_intensity": null, "raman_active": true, "kinetic_energy": "O 55%, S 28%, B 17%"}, {"frequency_cm-1": 539, "symmetry": "Au (∥ b)", "relative_intensity": 0, "raman_active": false, "kinetic_energy": "O 77%, S 18%"}, {"frequency_cm-1": 543, "symmetry": "Bu (⊥ b)", "relative_intensity": 7, "raman_active": false, "kinetic_energy": "O 63%, S 24%"}, {"frequency_cm-1": 564, "symmetry": "Bu (⊥ b)", "relative_intensity": 5, "raman_active": false, "kinetic_energy": "O 72%, S 23%"}, {"frequency_cm-1": 569, "symmetry": "Ag", "relative_intensity": null, "raman_active": true, "kinetic_energy": "O 73%, S 23%"}, {"frequency_cm-1": 570, "symmetry": "Au (∥ b)", "relative_intensity": 0, "raman_active": false, "kinetic_energy": "O 74%, S 22%"}, {"frequency_cm-1": 571, "symmetry": "Ag", "relative_intensity": null, "raman_active": true, "kinetic_energy": "O 80%"}, {"frequency_cm-1": 579, "symmetry": "Bg", "relative_intensity": null, "raman_active": true, "kinetic_energy": "O 82%, S 15%"}, {"frequency_cm-1": 583, "symmetry": "Au (∥ b)", "relative_intensity": 15, "raman_active": false, "kinetic_energy": "O 66%, S 29%"}, {"frequency_cm-1": 593, "symmetry": "Ag", "relative_intensity": null, "raman_active": true, "kinetic_energy": "O 67%, S 31%"}, {"frequency_cm-1": 594, "symmetry": "Bg", "relative_intensity": null, "raman_active": true, "kinetic_energy": "O 84%, S 16%"}, {"frequency_cm-1": 599, "symmetry": "Bu (⊥ b)", "relative_intensity": 0, "raman_active": false, "kinetic_energy": "O 88%"}, {"frequency_cm-1": 608, "symmetry": "Bu (⊥ b)", "relative_intensity": 4, "raman_active": false, "kinetic_energy": "O 70%, S 27%"}, {"frequency_cm-1": 616, "symmetry": "Bg", "relative_intensity": null, "raman_active": true, "kinetic_energy": "O 67%, S 26%"}, {"frequency_cm-1": 623, "symmetry": "Au (∥ b)", "relative_intensity": 10, "raman_active": false, "kinetic_energy": "O 69%, S 22%"}, {"frequency_cm-1": 642, "symmetry": "Bg", "relative_intensity": null, "raman_active": true, "kinetic_energy": "O 74%"}, {"frequency_cm-1": 644, "symmetry": "Au (∥ b)", "relative_intensity": 2, "raman_active": false, "kinetic_energy": "O 77%, S 15%"}, {"frequency_cm-1": 652, "symmetry": "Ag", "relative_intensity": null, "raman_active": true, "kinetic_energy": "O 80%, S 17%"}, {"frequency_cm-1": 671, "symmetry": "Bu (⊥ b)", "relative_intensity": 6, "raman_active": false, "kinetic_energy": "O 77%"}, {"frequency_cm-1": 676, "symmetry": "Bg", "relative_intensity": null, "raman_active": true, "kinetic_energy": "O 77%, S 23%"}, {"frequency_cm-1": 695, "symmetry": "Bu (⊥ b)", "relative_intensity": 6, "raman_active": false, "kinetic_energy": "O 60%, S 38%"}, {"frequency_cm-1": 710, "symmetry": "Ag", "relative_intensity": null, "raman_active": true, "kinetic_energy": "O 72%, S 23%"}, {"frequency_cm-1": 718, "symmetry": "Au (∥ b)", "relative_intensity": 0, "raman_active": false, "kinetic_energy": "O 69%, S 28%"}, {"frequency_cm-1": 835, "symmetry": "Bu (⊥ b)", "relative_intensity": 48, "raman_active": false, "kinetic_energy": "B 47%, O 45%"}, {"frequency_cm-1": 847, "symmetry": "Ag", "relative_intensity": null, "raman_active": true, "kinetic_energy": "O 55%, B 37%", "motion": "stretches B–O and S–O"}, {"frequency_cm-1": 861, "symmetry": "Au (∥ b)", "relative_intensity": 0, "raman_active": false, "kinetic_energy": "B 56%, O 34%"}, {"frequency_cm-1": 869, "symmetry": "Ag", "relative_intensity": null, "raman_active": true, "kinetic_energy": "O 57%, B 36%"}, {"frequency_cm-1": 872, "symmetry": "Bg", "relative_intensity": null, "raman_active": true, "kinetic_energy": "B 51%, O 47%", "motion": "stretches B–O"}, {"frequency_cm-1": 880, "symmetry": "Au (∥ b)", "relative_intensity": 100, "raman_active": false, "kinetic_energy": "O 63%, B 23%", "motion": "stretches B–O and S–O"}, {"frequency_cm-1": 884, "symmetry": "Bg", "relative_intensity": null, "raman_active": true, "kinetic_energy": "O 63%, B 22%", "motion": "stretches S–O"}, {"frequency_cm-1": 888, "symmetry": "Bu (⊥ b)", "relative_intensity": 99, "raman_active": false, "kinetic_energy": "O 60%, B 34%", "motion": "stretches B–O and S–O"}, {"frequency_cm-1": 905, "symmetry": "Bu (⊥ b)", "relative_intensity": 25, "raman_active": false, "kinetic_energy": "O 57%, B 35%"}, {"frequency_cm-1": 911, "symmetry": "Ag", "relative_intensity": null, "raman_active": true, "kinetic_energy": "O 55%, B 36%", "motion": "stretches B–O"}, {"frequency_cm-1": 917, "symmetry": "Au (∥ b)", "relative_intensity": 26, "raman_active": false, "kinetic_energy": "O 51%, B 37%"}, {"frequency_cm-1": 917, "symmetry": "Bg", "relative_intensity": null, "raman_active": true, "kinetic_energy": "B 61%, O 28%", "motion": "stretches B–O"}, {"frequency_cm-1": 956, "symmetry": "Bu (⊥ b)", "relative_intensity": 10, "raman_active": false, "kinetic_energy": "B 38%, S 37%, O 25%", "motion": "stretches S–O"}, {"frequency_cm-1": 959, "symmetry": "Bg", "relative_intensity": null, "raman_active": true, "kinetic_energy": "O 71%, S 21%", "motion": "stretches S–O"}, {"frequency_cm-1": 970, "symmetry": "Au (∥ b)", "relative_intensity": 11, "raman_active": false, "kinetic_energy": "B 41%, O 34%, S 25%"}, {"frequency_cm-1": 973, "symmetry": "Ag", "relative_intensity": null, "raman_active": true, "kinetic_energy": "B 55%, S 27%, O 18%"}, {"frequency_cm-1": 993, "symmetry": "Ag", "relative_intensity": null, "raman_active": true, "kinetic_energy": "O 54%, S 32%", "motion": "stretches S–O"}, {"frequency_cm-1": 997, "symmetry": "Au (∥ b)", "relative_intensity": 4, "raman_active": false, "kinetic_energy": "O 55%, B 27%, S 18%", "motion": "stretches B–O and S–O"}, {"frequency_cm-1": 1002, "symmetry": "Bg", "relative_intensity": null, "raman_active": true, "kinetic_energy": "O 47%, S 31%, B 22%", "motion": "stretches S–O"}, {"frequency_cm-1": 1038, "symmetry": "Ag", "relative_intensity": null, "raman_active": true, "kinetic_energy": "O 63%, B 23%", "motion": "stretches B–O and S–O"}, {"frequency_cm-1": 1048, "symmetry": "Bu (⊥ b)", "relative_intensity": 59, "raman_active": false, "kinetic_energy": "O 70%, B 19%", "motion": "stretches B–O and S–O"}, {"frequency_cm-1": 1059, "symmetry": "Au (∥ b)", "relative_intensity": 10, "raman_active": false, "kinetic_energy": "O 71%, B 18%", "motion": "stretches B–O and S–O"}, {"frequency_cm-1": 1084, "symmetry": "Bu (⊥ b)", "relative_intensity": 22, "raman_active": false, "kinetic_energy": "O 66%, B 21%", "motion": "stretches B–O and S–O"}, {"frequency_cm-1": 1091, "symmetry": "Bg", "relative_intensity": null, "raman_active": true, "kinetic_energy": "O 67%, B 20%", "motion": "stretches S–O and B–O"}, {"frequency_cm-1": 1100, "symmetry": "Ag", "relative_intensity": null, "raman_active": true, "kinetic_energy": "O 98%", "motion": "stretches S–O"}, {"frequency_cm-1": 1122, "symmetry": "Bg", "relative_intensity": null, "raman_active": true, "kinetic_energy": "O 80%", "motion": "stretches S–O"}, {"frequency_cm-1": 1137, "symmetry": "Au (∥ b)", "relative_intensity": 5, "raman_active": false, "kinetic_energy": "O 78%", "motion": "stretches S–O"}, {"frequency_cm-1": 1167, "symmetry": "Bu (⊥ b)", "relative_intensity": 4, "raman_active": false, "kinetic_energy": "O 72%, S 27%", "motion": "stretches S–O"}, {"frequency_cm-1": 1178, "symmetry": "Ag", "relative_intensity": null, "raman_active": true, "kinetic_energy": "O 64%, S 22%", "motion": "stretches S–O"}, {"frequency_cm-1": 1191, "symmetry": "Bg", "relative_intensity": null, "raman_active": true, "kinetic_energy": "O 60%, S 24%, B 16%", "motion": "stretches S–O"}, {"frequency_cm-1": 1194, "symmetry": "Au (∥ b)", "relative_intensity": 1, "raman_active": false, "kinetic_energy": "O 66%, S 30%", "motion": "stretches S–O"}, {"frequency_cm-1": 1195, "symmetry": "Au (∥ b)", "relative_intensity": 22, "raman_active": false, "kinetic_energy": "O 69%, S 25%", "motion": "stretches S–O"}, {"frequency_cm-1": 1196, "symmetry": "Bu (⊥ b)", "relative_intensity": 14, "raman_active": false, "kinetic_energy": "O 64%, S 22%", "motion": "stretches S–O"}, {"frequency_cm-1": 1215, "symmetry": "Bu (⊥ b)", "relative_intensity": 0, "raman_active": false, "kinetic_energy": "O 65%, S 24%", "motion": "stretches S–O"}, {"frequency_cm-1": 1237, "symmetry": "Bg", "relative_intensity": null, "raman_active": true, "kinetic_energy": "O 63%, S 33%", "motion": "stretches S–O"}, {"frequency_cm-1": 1247, "symmetry": "Ag", "relative_intensity": null, "raman_active": true, "kinetic_energy": "O 67%, S 32%", "motion": "stretches S–O"}, {"frequency_cm-1": 1299, "symmetry": "Ag", "relative_intensity": null, "raman_active": true, "kinetic_energy": "O 55%, S 45%", "motion": "stretches S–O"}, {"frequency_cm-1": 1322, "symmetry": "Bu (⊥ b)", "relative_intensity": 59, "raman_active": false, "kinetic_energy": "O 54%, S 45%", "motion": "stretches S–O"}, {"frequency_cm-1": 1326, "symmetry": "Au (∥ b)", "relative_intensity": 18, "raman_active": false, "kinetic_energy": "O 55%, S 45%", "motion": "stretches S–O"}, {"frequency_cm-1": 1355, "symmetry": "Bg", "relative_intensity": null, "raman_active": true, "kinetic_energy": "O 57%, S 43%", "motion": "stretches S–O"}, {"frequency_cm-1": 1360, "symmetry": "Ag", "relative_intensity": null, "raman_active": true, "kinetic_energy": "O 57%, S 43%", "motion": "stretches S–O"}, {"frequency_cm-1": 1366, "symmetry": "Bu (⊥ b)", "relative_intensity": 34, "raman_active": false, "kinetic_energy": "O 56%, S 44%", "motion": "stretches S–O"}, {"frequency_cm-1": 1367, "symmetry": "Au (∥ b)", "relative_intensity": 6, "raman_active": false, "kinetic_energy": "O 57%, S 43%", "motion": "stretches S–O"}, {"frequency_cm-1": 1401, "symmetry": "Bg", "relative_intensity": null, "raman_active": true, "kinetic_energy": "O 55%, S 44%", "motion": "stretches S–O"}]}, "structure": {"cell": {"a": 7.872, "b": 8.128, "c": 9.633, "beta": 118.6}, "sites": [["Zn", "2a", 0, 0, 0], ["B", "4e", 0.2813, 0.0524, 0.6288], ["S", "4e", 0.0021, 0.6243, 0.1662], ["S", "4e", 0.4453, 0.1482, 0.1674], ["O", "4e", -0.0001, 0.1329, 0.186], ["O", "4e", 0.0622, 0.7285, 0.619], ["O", "4e", 0.1268, 0.021, 0.6724], ["O", "4e", 0.2023, 0.0741, 0.4566], ["O", "4e", 0.2868, 0.0326, 0.088], ["O", "4e", 0.3697, 0.2024, 0.7181], ["O", "4e", 0.4187, 0.5809, 0.1666], ["O", "4e", 0.4525, 0.6917, 0.415]], "relaxed_in": "r²SCAN", "starting_structure": "a calculated one from the Open Quantum Materials Database"}, "ground_state": {"method": "r²SCAN", "program": "dft", "energy_above_hull_meV_per_atom": 0, "magnetic_order": "none"}, "notes_on_the_results": {"notes": ["The second strongest line, at 888 cm⁻¹, is 99% as strong as the strongest, so a small error could make them change places.", "The Born charges, as means over directions and each element's atoms, are 2.70 for Zn, 2.78 for B, 3.67 for S and −1.44 for O. A line's dipole needn't follow from the mean Born charges, since their principal values run from 2.04 to 3.20 for B, from 2.95 to 4.31 for S and from −3.08 to −0.77 for O."]}, "run_times": {"this_property": ["r²SCAN DFPT Γ-point phonons, permittivity and Born charges with their ground state (46 atoms, 3×3×3 k-mesh, further k-points of its own for the field's response): 3.8 min on 16 vCPUs (Intel Xeon)."]}}